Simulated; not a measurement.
{"step": "HCOO* → CO2* + H*", "face": "Rh(111)", "about": "Part of a network of reactions for the thermal atomic layer deposition of Rh on itself. The slab was cut from the crystal at rev-vdW-DF2's lattice (a = 3.811 Å), and is 6.6 Å thick, with its lowest 50% of atoms held. In rev-vdW-DF2's tests of this slab with Cl, CO and an adatom, a finer k-mesh than the energies' moved an energy of adsorption by up to 0.01 eV (0.6%), a wider cell (where the site was the same) by 0.04 eV (2.1%), and more held layers by 0.06 eV (3.0%), where the percentages are of those energies' mean size. The clean slab has no moment in rev-vdW-DF2, but r²SCAN+rVV10 has a magnetic state that is 3 meV an atom lower, which isn't used.", "method": "Plane-wave PAW DFT in our DFT code. rev-vdW-DF2 made the structures and vibrations, from starts that learned potentials proposed, and r²SCAN+rVV10, optB88-vdW and RPBE are single points on those structures. optB88-vdW is close kin to rev-vdW-DF2, so their agreement shows little, and RPBE has no dispersion, so it binds large fragments too weakly. A star marks what is adsorbed. Each fragment is alone in its cell on a clean face, where a film that grows is crowded and rough. Energies are electronic, with no zero-point energy unless they say so. The slab is Rh64, with its lowest 32 atoms held, in a cell of 1.01 nm² by 22.5 Å, with a dipole correction. Its k-mesh is 2×2 shifted for structures and 3×3 shifted for energies, which are extrapolated from a Gaussian smearing of 0.2 eV. Each energy had a search for lower electronic states. rev-vdW-DF2's also tested for a magnet, and the other methods have spin only where it found one. Wavenumbers are with the slab held still, so by the reduced mass the stretch of a bond to one of its atoms is too low, by up to about half where that atom is much the lighter. Reactants and products are each at their lowest found, and apart, from runs that aren't among those timed here. Atoms count as bonded within 1.22 times the sum of their covalent radii plus 0.1 Å, and hollows of different stacking aren't told apart.", "search": "The learned potential PET-MAD began 18 scans and 40 guesses with the bonds half made, and refined the lowest, which it also tried at 24 other places. Another learned potential climbed from 32 copies of the lowest tops. DFT tried 3 of the lowest paths, and a lower one may exist. Moves between sites and conformers are taken to be faster than the step. One calculator jumped between all these structures, which is the likely cause of any warning on its trajectory's energy.", "known_errors": ["Against 15 barriers of small molecules on Ru, Rh, Ir and NiAl, derived from measurements (three are those of functionals that match molecular beams, one of them RPBE), the mean absolute error was 0.41 eV (46% of the mean size) in rev-vdW-DF2, 0.50 (55%) in r²SCAN+rVV10, 0.35 (39%) in optB88-vdW and 0.16 (18%) in RPBE. On average rev-vdW-DF2 put the 7 from the gas 0.56 eV (77%) too low, the 5 splittings on the surface 0.29 eV (31%) too low and the 3 recombinations 0.28 eV (22%) too high. In rev-vdW-DF2, 29 differences between them of over 0.2 eV (0.87 on average) were 58% off, and 86% had the right sign. So rev-vdW-DF2 missed our pass mark (0.2 eV and 25%, with differences under 50% off and 85% right in sign). RPBE met it. Trends between faces are barely tested. No measured case had a halogen, a precursor or a large ligand, or was on Mo or a silicide.", "A random 162 steps were searched again on PET-MAD alone, about three times as hard and from another seed. In rev-vdW-DF2 its top was over 0.1 eV lower (about 14% of a typical barrier) in 24, and that much higher in 11. Only 10 of the lower ones were converged saddles that lead to the products, and those were at most 0.5 eV lower.", "As a test of the program alone, VASP made r²SCAN+rVV10 single points on the same structures for 1099 steps of smaller fragments without spin. Its barriers differed from our DFT code's by a mean 0.004 eV (0.6% of their mean size), and by at most 0.03."], "outcome": "The top is a saddle that was converged on DFT's forces, with a negative curvature along its mode. DFT relaxations from its two sides gave the structures before and after it. Those could stop at 0.05 eV/Å, so either may be a shelf and no true minimum.", "top_above_the_reactants_eV": {"rev-vdW-DF2": 0.89, "r²SCAN+rVV10": 0.8, "optB88-vdW": 1.0, "RPBE": 1.02, "range": "0.22 eV, 24% of their mean size (0.20 eV without RPBE)"}, "reaction_energy_eV": {"rev-vdW-DF2": 0.16, "r²SCAN+rVV10": 0.25, "optB88-vdW": 0.2, "RPBE": -0.25, "range": "0.50 eV, 233% of their mean size (0.09 eV without RPBE)", "signs": "differ, but only by RPBE's"}, "rates": {"about": "By transition-state theory, at kT/h over the highest in free energy of the top and the two sides, with no tunnelling, diffusion or count of equivalent paths. Where two fragments meet, a constant is per site, and is to be multiplied by both coverages. The adsorbate's atoms vibrate harmonically on a rigid slab, with imaginary modes and those under 50 cm⁻¹ raised to that, which understates the entropy of what is loosely bound.", "°C": [200, 300, 400], "forward": {"rev-vdW-DF2_zero_point_change_to_the_top_eV": -0.17, "rev-vdW-DF2_prefactor_over_the_top_at_300_°C_per_s": "6.0e+12", "log10_rate_constant_per_s": {"rev-vdW-DF2": [5.1, 6.5, 7.5], "r²SCAN+rVV10": [6.0, 7.2, 8.1], "optB88-vdW": [3.9, 5.5, 6.7], "RPBE": [3.7, 5.4, 6.5], "range": [2.3, 1.8, 1.6], "range_without_RPBE": [2.1, 1.7, 1.4]}}, "backward": {"rev-vdW-DF2_zero_point_change_to_the_top_eV": -0.03, "rev-vdW-DF2_prefactor_over_the_top_at_300_°C_per_s": "3.8e+10", "log10_rate_constant_per_s": {"rev-vdW-DF2": [3.2, 4.5, 5.4], "r²SCAN+rVV10": [5.0, 6.0, 6.7], "optB88-vdW": [2.4, 3.8, 4.8], "RPBE": [-2.6, -0.3, 1.3], "range": [7.6, 6.3, 5.4], "range_without_RPBE": [2.6, 2.2, 1.9]}}}, "in_rev-vdW-DF2": {"apart": {"HCOO*": "O to 1 Rh (×2)", "H*": "H to 3 Rh", "CO2*": "no bond to the slab"}, "along_the_path": {"before": {"eV_against_the_top_on_the_structures_mesh": -0.88, "parting_C2–H3_Å": 1.11, "bonded": "O to 1 Rh (×2)"}, "top": {"eV_against_the_top_on_the_structures_mesh": 0.0, "parting_C2–H3_Å": 1.42, "bonded": "O to 1 Rh (×2); C to 3 Rh; H to 1 Rh"}, "after": {"eV_against_the_top_on_the_structures_mesh": -0.57, "parting_C2–H3_Å": 3.01, "bonded": "O to 1 Rh (×2); C to 3 Rh; H to 3 Rh"}}, "at_the_top": {"bonds_to_the_slab_Å": {"O1–Rh(s)": [2.15], "C2–Rh(s)": [2.19, 2.45, 2.47], "H3–Rh(s)": [1.67], "O4–Rh(s)": [2.15]}, "own_bonds_Å": {"O1–C2": 1.27, "C2–O4": 1.27}, "bader_charge_e": -0.63, "bader_charges_e": {"O1": -1.03, "C2": 1.43, "H3": 0.01, "O4": -1.03}, "work_function_eV": {"clean": 5.43, "with_it": 5.71}, "d_band_centre_of_the_bonded_atoms_when_clean_eV": -1.77, "largest_move_of_a_slab_atom_Å": 0.12, "wavenumbers_cm-1": "518i 83 159 202 258 270 614 695 749 1097 1417 1689", "structure_Å": "O1 0.00 0.00 2.12; C2 -0.15 1.23 1.81; H3 1.08 1.94 1.79; O4 -1.13 1.98 2.13; Rh(s) -0.28 -0.49 0.04; Rh(s) -1.69 1.94 0.05; Rh(s) 1.06 1.90 0.12"}}, "run_times": ["a search for a fragment's poses with the learned potential PET-MAD (68 atoms): 544 s on 16 vCPUs (AMD EPYC).", "a search for a step's saddles with the learned potential PET-MAD (68 atoms): 1,022 s on 16 vCPUs (AMD EPYC).", "rev-vdW-DF2 search for a saddle and its ends in our DFT code, with the learned potential PET-MAD choosing the steps (68 atoms): 1,129 s on 16 vCPUs (AMD EPYC).", "rev-vdW-DF2 relaxation of a slab in our DFT code (64 atoms): 27 s on 16 vCPUs (AMD EPYC).", "rev-vdW-DF2 single point on a slab in our DFT code, with a search for lower electronic states, 3 runs (64 to 68 atoms): 21 to 254 s each on 16 vCPUs (AMD EPYC).", "r²SCAN+rVV10 single point on a slab in our DFT code, with a search for lower electronic states, 2 runs (64 to 68 atoms): 103 to 198 s each on 16 vCPUs (AMD EPYC).", "optB88-vdW single point on a slab in our DFT code, with a search for lower electronic states, 2 runs (64 to 68 atoms): 43 to 60 s each on 16 vCPUs (AMD EPYC).", "RPBE single point on a slab in our DFT code, with a search for lower electronic states, 2 runs (64 to 68 atoms): 26 to 42 s each on 16 vCPUs (AMD EPYC).", "searches for saddles and their ends with a learned potential, and not DFT (68 atoms): 15 s on one shared H100.", "rev-vdW-DF2 force constants of an adsorbate by finite differences in our DFT code (68 atoms): 382 s on 16 vCPUs (AMD EPYC)."]}